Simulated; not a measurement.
{"material": "amorphous Sb₁₃Te₃₇S₂₇Se₂₃", "nominal_atomic_percent": {"S": 27.0, "Sb": 13.0, "Se": 23.0, "Te": 37.0}, "how_its_cells_were_made": "A learned potential (a NEP) cooled 6 melts of about 100 atoms (starting temperature 1200 K) at 0.7 K/ps, under 0.3 GPa, and another, PET-MAD, annealed them. VASP, in r²SCAN+rVV10 without spin, then relaxed each glass's atoms and volume at 0 K. The melts were cooled under a load, which was chosen to bring six trial glasses near their measured densities. So fast a quench leaves more disorder than a real glass has, and the composition may really crystallise or unmix.", "cell": "Number 1 of 6. One cell's values scatter about the glass's.", "atoms_in_the_cell": {"S": 26, "Sb": 12, "Se": 22, "Te": 36}, "structure": {"method": "A learned potential's quench, last relaxed in r²SCAN+rVV10 by our DFT code.", "cubic_cell_side_angstrom": 14.478, "positions_angstrom": {"S": [[9.09, 7.56, 9.39], [14.45, 11.1, 9.7], [9.09, 12.53, 11.82], [1.36, 2.08, 12.7], [1.11, 11.63, 1.4], [7.39, 9.82, 4.94], [7.76, 13.37, 0.78], [8.68, 11.06, 10.49], [3.72, 2.51, 1.82], [12.45, 10.5, 7.06], [2.85, 5.18, 11.53], [5.79, 12.74, 8.72], [0.36, 4.0, 1.2], [2.2, 4.85, 4.02], [10.25, 11.44, 3.16], [2.02, 13.72, 10.53], [8.15, 9.99, 14.12], [12.27, 8.22, 4.24], [9.81, 0.58, 3.76], [0.27, 10.69, 11.62], [11.27, 2.95, 1.52], [0.59, 6.58, 9.27], [12.79, 13.31, 4.61], [13.03, 2.43, 4.34], [14.13, 6.63, 12.57], [4.0, 5.32, 0.6]], "Sb": [[6.82, 12.0, 13.33], [14.0, 2.09, 14.38], [2.54, 0.46, 8.51], [4.45, 4.6, 2.98], [13.48, 0.75, 6.1], [0.05, 0.73, 11.08], [10.28, 13.07, 5.05], [1.51, 2.67, 2.92], [0.47, 4.87, 11.01], [7.83, 11.31, 2.7], [3.03, 7.04, 9.91], [12.04, 0.77, 2.72]], "Se": [[7.71, 4.18, 10.69], [9.07, 6.52, 13.61], [0.68, 0.46, 1.68], [11.13, 1.01, 7.18], [10.01, 5.44, 2.64], [13.23, 9.31, 8.72], [7.88, 13.29, 8.31], [10.36, 5.2, 6.48], [13.01, 13.19, 13.48], [5.54, 9.18, 3.9], [8.38, 5.09, 0.92], [3.23, 10.4, 9.48], [1.38, 12.22, 6.17], [8.13, 2.84, 5.23], [6.64, 1.7, 13.45], [2.38, 1.56, 5.24], [12.15, 2.79, 10.62], [0.54, 2.08, 8.9], [4.81, 11.44, 0.68], [3.93, 5.36, 7.98], [1.31, 9.72, 2.44], [4.15, 2.34, 9.43]], "Te": [[4.87, 0.15, 12.28], [12.34, 6.06, 7.86], [13.12, 11.98, 1.14], [11.7, 13.69, 8.9], [3.44, 10.69, 6.26], [1.98, 8.26, 5.94], [13.85, 10.01, 5.09], [10.56, 4.91, 12.16], [10.84, 0.7, 11.14], [4.63, 7.23, 6.31], [12.67, 5.31, 13.95], [5.76, 10.54, 10.1], [12.25, 9.23, 0.38], [5.71, 7.54, 11.67], [13.45, 6.25, 3.66], [9.87, 1.98, 14.26], [6.61, 7.34, 2.32], [7.03, 6.46, 9.44], [6.18, 4.12, 12.82], [8.96, 7.33, 6.29], [6.32, 4.24, 6.47], [9.18, 7.76, 3.48], [8.13, 1.15, 9.45], [8.92, 9.03, 12.02], [5.83, 1.74, 7.65], [6.83, 13.11, 4.63], [4.05, 7.74, 0.43], [2.62, 9.71, 11.9], [5.48, 0.4, 2.98], [10.12, 13.72, 0.09], [0.0, 5.54, 6.13], [1.26, 8.09, 0.43], [11.79, 9.55, 12.24], [3.53, 13.56, 14.4], [2.99, 13.73, 4.58], [7.23, 2.59, 2.88]]}}, "density": {"method": "The volume that VASP's r²SCAN+rVV10 gave after the learned potential's quench.", "known_error": "It was about 4% under the measured density in 32 chalcogenide glasses and films.", "g_per_cm3": 4.72}, "thermal_conductivity": {"method": "Calculated by the harmonic theory of Allen and Feldman, in r²SCAN+rVV10 without spin, by our plane-wave PAW DFT code. That relaxed the cell's atoms again at its volume, to 0.003 eV/Å, and found its force constants by perturbation theory, at 300 eV and Γ. They were interpolated to 4×4×4 wavevectors, with the long-ranged forces of the Born charges. A mode's diffusivity sums its couplings to the others by the heat flux, and we gave that sum's delta function a Gaussian's standard deviation of 0.35 meV, which is four spacings of the lower half of the modes. The modes have Bose–Einstein statistics, and the structure is frozen at every temperature. Anharmonicity, the long free paths of sound waves, any electrons' heat and a film's interfaces are left out.", "known_error": "It usually reads low, and it failed its check on changes. For about 35 chalcogenide glasses and films at room temperature, it gave a median of about 0.75 of the measured value, and 0.6 to 1.15 for eight in ten. Most bulk selenides read about 0.7, as did Ge₂Sb₂Te₅, the best-measured film, while one laboratory's films and two Te-rich glasses mostly read high. It followed the changes among bulk Ge–Ga–Se glasses, but among like tellurides it did worse than assuming none. Other temperatures are unchecked, and many such glasses soften or crystallise below 600 K.", "cautions": ["Some of these results are doubtful; see the notes after them."], "at_300_k_w_per_m_k": 0.152, "along_x_y_and_z_at_300_k_w_per_m_k": [0.168, 0.15, 0.138], "by_temperature_w_per_m_k": {"100 K": 0.142, "150 K": 0.148, "200 K": 0.15, "250 K": 0.152, "300 K": 0.152, "400 K": 0.153, "500 K": 0.153, "600 K": 0.153}, "notes_on_the_results": {"cautions": ["In this cell, some interpolated modes away from Γ are imaginary, and are left out."]}}, "run_times": ["r²SCAN+rVV10 relaxation, perturbation theory with a field and Allen–Feldman sums in our DFT code (96 atoms): 902 s on 16 vCPUs (AMD EPYC)."]}